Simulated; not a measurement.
{"formula": "Ag2ZnF5", "space_group": "Cc", "property": "surface energy and band edges", "of": {"face": "(2 0 -1)", "terminations": ["half a plane of F, with F at 0.20 Å, F at 0.41 Å and Ag at 1.15 Å beneath it as cut", "half a plane of F, with F at 0.25 Å and F at 0.41 Å beneath it as cut"]}, "method": {"name": "r²SCAN on a slab", "program": "dft"}, "notes": ["The cut leaves half of one plane on each side, and a face that ends in a whole plane can have very different values.", "The cut breaks 16.5 Ag–F (2.08 to 2.56 Å) and 2.5 Zn–F (2.00 to 2.02 Å) bonds per nm², for the two new faces together.", "The slab's two sides differ, so its energy and stress are their means, and any pair of numbers is in the order of the terminations.", "The slab is bare and stoichiometric. A learned potential (PET-OMat) chose its cut and starting positions, from which r²SCAN relaxed it, with its middle held.", "The remaining notes are on the crystal's structure and ground state.", "r²SCAN can choose the wrong magnetic order, or give one to a crystal that really has none."], "caution": "Some of these results are doubtful; see the notes after them.", "structure": {"cell": {"a": 11.862, "b": 5.494, "c": 7.433, "beta": 116.28}, "sites": [["Ag", "4a", 0, 0.0047, 0], ["Ag", "4a", 0.18, 0.4784, 0.8236], ["Zn", "4a", 0.3155, 0.0116, 0.1145], ["F", "4a", 0.1269, 0.1952, 0.4358], ["F", "4a", 0.1946, 0.2744, 0.0996], ["F", "4a", 0.2946, 0.131, 0.845], ["F", "4a", 0.3782, 0.3048, 0.5863], ["F", "4a", 0.4706, 0.2189, 0.2335]], "relaxed_in": "r²SCAN", "starting_structure": "a calculated one from the Alexandria database", "slab": {"atoms": 96, "thickness_A": 16.5, "surface_cell": {"a": 7.68, "b": 10.99, "gamma": 111.0}}}, "values": {"mean_surface_energy_J_per_m2": null, "ionisation_energy_eV": null, "electron_affinity_eV": null}, "ground_state": {"method": "r²SCAN", "program": "dft", "energy_above_hull_meV_per_atom": 39, "magnetic_order": "ferromagnetic", "kind_of_order_is_decided_in_this_method": false}, "notes_on_the_results": {"notes": ["More than 3.5 Å below the face, neighbouring atoms move 0.8 Å against each other as the slab relaxes, so it may no longer be a piece of this crystal. So its figures are unreliable, and none is given as a value.", "The remaining notes are on the crystal's structure and ground state.", "The magnetic order is undecided, since the lowest states are too close to rank with confidence.", "Without a U, the gap in r²SCAN of a compound with moments on an open d shell can be several times too narrow."], "on_the_method": {"known_error": "None applies, since it gives no value."}}, "run_times": {"this_property": ["The learned potential PET-OMat, first guess at the structure, which DFT may not use (16 atoms): 12 s on 4 vCPUs (AMD EPYC).", "The learned potential PET-OMat, screening and relaxations of candidate slabs, 3 runs (at most 96 atoms): from 73 s (1 face) to 12 min (15 faces) on 16 vCPUs, summing to 14 min.", "r²SCAN single point, 38 runs (spin-polarised): from 24 s (32 atoms, 12 k-points, cell with vacuum) to 14 min (96 atoms, 40 k-points, cell with vacuum) on 16 vCPUs (AMD EPYC), summing to 2.5 h.", "r²SCAN relaxation in a fixed cell, 18 runs (spin-polarised, cell with vacuum): from 41 s (32 atoms, 15 k-points, 6 steps) to 22 min (96 atoms, 21 k-points, 13 steps) on 16 vCPUs (AMD EPYC), summing to 86 min.", "HSE06 single point with band energies, 2 runs (16 atoms, 36 k-points, bands at 6 k-points, spin-polarised): 64 to 78 s each on 16 vCPUs (AMD EPYC).", "PBEsol+U single point, 2 runs (16 atoms, 12 k-points, spin-polarised): 14 to 15 s each on 4 vCPUs (AMD EPYC).", "PBEsol+U search for the lowest filling of the orbitals (16 atoms, 12 k-points, spin-polarised, light settings): 18 s on 4 vCPUs (AMD EPYC).", "HSE06 single point with band energies (16 atoms, 36 k-points, bands at 16 k-points, spin-polarised): 1.8 min on 16 vCPUs (AMD EPYC).", "r²SCAN single point with band energies (16 atoms, 36 k-points, bands at 1 k-point, spin-polarised): 23 s on 4 vCPUs (AMD EPYC).", "r²SCAN single point with band energies, 3 runs (spin-polarised): from 14 s (16 atoms, 100 k-points, bands at 1 k-point) to 14 min (96 atoms, 40 k-points, bands at 17 k-points, cell with vacuum) on 16 vCPUs (AMD EPYC), summing to 20 min.", "HSE06 single point, 4 runs (spin-polarised, cell with vacuum): from 3.4 min (32 atoms, 12 k-points) to 21 min (64 atoms, 8 k-points) on 16 vCPUs (AMD EPYC), summing to 33 min.", "Together these used 82 vCPU-hours.", "These runs were for 6 cuts of its faces together."]}}